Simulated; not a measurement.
{"formula": "MoS2", "space_group": "P6_3/mmc", "property": "point defect", "of": {"defect": "W on Mo's site"}, "method": {"name": "HSE06 supercell at one k-point, with the atoms held where r²SCAN+rVV10 left them after a search in PBEsol, and corrected for its size", "program": "VASP 6.6.1, with our DFT code for the band gap and the permittivities, and pydefect 0.10.1 for the correction", "known_error": "Twelve levels of V to Ni in five semiconductors, none an oxide or halide, lay 0.2 eV too near the valence band on average and up to 0.75; those tests had no 4d or 5d guest."}, "notes": ["Charges from +2 to 0 were calculated, in a supercell of 54 atoms whose images lie 9.5 Å apart. There, at one mean-value k-point, away from Γ, VASP relaxed ten defect structures with PBEsol, and then, with r²SCAN+rVV10, the best at each charge that the defect held. A relaxation stops, often at its first step in the second functional, once it is predicted to gain under 4 meV more in the first or 8 meV in the second, and that gain is counted. One that runs out of steps may have up to 50 meV left. The size correction (after Kumagai and Oba) uses a static permittivity of 4.2 to 13.5 by axis.", "VASP then ran HSE06 on one of the defect's structures and on the perfect cell, with the atoms held. Those are the states that were stable in r²SCAN or might become so, with any other spin that lay lowest in PBEsol but that neither of the two could hold, and the hybrid hasn't tested any other charge. The valence-band top is the perfect cell's highest level, moved by r²SCAN's step from its k-point to the true top, and the gap of 1.7 eV is HSE06's by our DFT code.", "Each charge's spin was chosen at a k-point that splits degenerate levels, and in PBEsol unless another came close there, so a higher one may be the true one. Only the nearest neighbours are listed, so longer bonds may be left out.", "Spin–orbit coupling is left out, though it is strong in the 5d shell of W, so any level or spin that involves that shell is less sure.", "The remaining notes are on the crystal's structure and ground state.", "A crystal with this formula and space group has been made, but this one began from another, predicted structure, and needn't have the same arrangement of atoms.", "The gap in r²SCAN+rVV10 is typically 20 to 30% too narrow, by our tests."], "caution": "Some of these results are doubtful; see the notes after them.", "values": {"host_band_gap_eV": 1.75, "stable_charges": [0], "further_charges_may_be_stable": true, "transition_levels": []}, "structure": {"cell": {"a": 3.171, "c": 13.567}, "sites": [["Mo", "2c", "1/3", "2/3", 0.25], ["S", "4e", 0, 0, 0.1353]], "relaxed_in": "r²SCAN+rVV10", "starting_structure": "a calculated one from the Alexandria database"}, "ground_state": {"method": "r²SCAN+rVV10", "program": "our DFT code", "energy_above_hull_meV_per_atom": 24, "magnetic_order": "none"}, "notes_on_the_results": {"notes": ["The perfect crystal gains by a distortion that a defect or a carrier set off in another calculation, so it is probably unstable at 0 K, and these numbers are for the undistorted form.", "The defect is neutral at every Fermi level, with no level found in the gap. No positive state was found to be stable in the gap. No negative state was found to be stable in the gap.", "Counting from the valence-band top, the study from r²SCAN+rVV10's energies, in the same gap, has no level in the gap.", "At a charge of 0, it has 6 S at 2.40 Å, where Mo had 6 S at 2.40 Å.", "Where W has a partly filled d or f shell, its levels are less sure, since its structures and spins come from semilocal functionals, and a hybrid too can misplace such a shell. No run was made at a negative charge, since the search stops where PBEsol shows no level of the defect's own for more electrons, so such a state isn't ruled out.", "The remaining notes are on the crystal's structure and ground state.", "The crystal lies 24 meV per atom above another structure of this formula, a measured one (COD 1531960) in space group P6_3/mmc too but with its atoms arranged differently."]}, "run_times": {"this_property": ["Our DFT code, r²SCAN single point, 2 runs (6 atoms): 5 s (98 k-points) and 6 s (432 k-points) on 4 vCPUs (AMD EPYC).", "Our DFT code, r²SCAN single point with band energies, 4 runs (6 atoms): from 4 s (98 k-points, bands at 16 k-points) to 6 s (98 k-points, bands at 67 k-points) on 4 vCPUs (AMD EPYC), summing to 20 s.", "Our DFT code, HSE06 single point with band energies (6 atoms, 162 k-points, bands at 1 k-point): 23 s on 16 vCPUs (AMD EPYC).", "Our DFT code, r²SCAN DFPT Γ-point phonons, permittivity and Born charges with their ground state (6 atoms, 162 k-points, further k-points of its own for the field's response): 35 s on 4 vCPUs (AMD EPYC).", "pydefect, finite-size charge corrections, 5 runs: 2 to 3 s each on 4 vCPUs (AMD EPYC), summing to 11 s.", "Its runs, timed or not, include those on the perfect crystal, and the semilocal search for the defect's structures."]}}